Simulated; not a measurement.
{"series": "The ions of WCl3X2, in the gas", "what_changes": "the ligand X", "about": "These values are gathered from the members' own records, and the series may have further members that aren't given here. A pair of members is compared in the methods that have both. The methods disagree on it if two put it in opposite orders, each by more than any stated margin, and it's otherwise too close to tell if one is within that margin. Signs are counted likewise. A percentage is null where the mean size is within the margin. Agreement between methods doesn't show that they're right.", "quantities": [{"quantity": "the vertical ionisation energy, in eV", "methods_and_checks": ["Single points in PySCF, in a triple-zeta basis with diffuse functions (quadruple zeta for CCSD(T)), on ωB97X-D3(BJ) structures, with a shared spin–orbit shift and, unless the value is vertical, zero-point energy. A member may never have been made. The check that follows covers only the members that are marked as within it. On 24 measured vertical ionisation energies of transition metals' compounds (d⁰ and d¹⁰ halides and oxides, metallocenes and two carbonyls), ωB97M-V is off by a mean of 0.22 eV (2.3%), which passes the limit of 5% that was set beforehand, as do its trends."], "members": [{"member": "WH2Cl3 (X = H)", "note": "WH2Cl3 keeps 1 imaginary mode, of up to 92i cm⁻¹, which pushing the atoms that way didn't remove.", "ωB97M-V": 8.55, "PBE0-D3(BJ)": 8.42, "r²SCAN-D4": 8.25, "B2GP-PLYP-D3(BJ)": 8.28, "CCSD(T)": 8.38}, {"member": "WF2Cl3 (X = F)", "ωB97M-V": 9.38, "PBE0-D3(BJ)": 9.1, "r²SCAN-D4": 8.79, "B2GP-PLYP-D3(BJ)": 8.92, "CCSD(T)": 9.1}, {"member": "WCl3Br2 (X = Br)", "ωB97M-V": 8.8, "PBE0-D3(BJ)": 8.48, "r²SCAN-D4": 8.21, "B2GP-PLYP-D3(BJ)": 8.24, "CCSD(T)": 8.48}], "agreement": {"margin": 0.05, "all methods": {"on_each_member's_sign": {"agree": 3, "disagree": 0}, "on_each_pair's_order": {"agree": 2, "disagree": 0, "too_close_to_tell": 1}}, "PBE0-D3(BJ) against ωB97M-V": {"on_each_member's_sign": {"agree": 3, "disagree": 0}, "on_each_pair's_order": {"agree": 3, "disagree": 0}, "mean_difference": -0.243, "mean_absolute_difference_as_percent_of_the_mean_size": 2.7, "mean_absolute_difference_in_changes_between_members_as_percent_of_their_mean_size": 22.9}, "r²SCAN-D4 against ωB97M-V": {"on_each_member's_sign": {"agree": 3, "disagree": 0}, "on_each_pair's_order": {"agree": 2, "disagree": 0, "too_close_to_tell": 1}, "mean_difference": -0.493, "mean_absolute_difference_as_percent_of_the_mean_size": 5.5, "mean_absolute_difference_in_changes_between_members_as_percent_of_their_mean_size": 34.9}, "B2GP-PLYP-D3(BJ) against ωB97M-V": {"on_each_member's_sign": {"agree": 3, "disagree": 0}, "on_each_pair's_order": {"agree": 2, "disagree": 0, "too_close_to_tell": 1}, "mean_difference": -0.43, "mean_absolute_difference_as_percent_of_the_mean_size": 4.8, "mean_absolute_difference_in_changes_between_members_as_percent_of_their_mean_size": 34.9}, "CCSD(T) against ωB97M-V": {"on_each_member's_sign": {"agree": 3, "disagree": 0}, "on_each_pair's_order": {"agree": 3, "disagree": 0}, "mean_difference": -0.257, "mean_absolute_difference_as_percent_of_the_mean_size": 2.9, "mean_absolute_difference_in_changes_between_members_as_percent_of_their_mean_size": 18.1}}}, {"quantity": "the adiabatic ionisation energy, in eV", "methods_and_checks": ["Single points in PySCF, in a triple-zeta basis with diffuse functions (quadruple zeta for CCSD(T)), on ωB97X-D3(BJ) structures, with a shared spin–orbit shift and, unless the value is vertical, zero-point energy. A member may never have been made. Each ion has the lowest form that any start reached. Other isomers weren't searched for, and may lie lower. The check that follows covers only the members that are marked as within it. On 23 measured adiabatic ionisation energies of transition metals' compounds (small oxides, carbonyls, Cp compounds and three monofluorides), ωB97M-V is off by a mean of 0.22 eV (2.9%), which passes the limit of 5% that was set beforehand, as do its trends."], "members": [{"member": "WH2Cl3 (X = H)", "note": "WH2Cl3 keeps 1 imaginary mode, of up to 92i cm⁻¹, which pushing the atoms that way didn't remove.", "ωB97M-V": 8.33, "PBE0-D3(BJ)": 8.2, "r²SCAN-D4": 8.07, "B2GP-PLYP-D3(BJ)": 8.11, "CCSD(T)": 8.23}, {"member": "WF2Cl3 (X = F)", "ωB97M-V": 8.81, "PBE0-D3(BJ)": 8.61, "r²SCAN-D4": 8.36, "B2GP-PLYP-D3(BJ)": 8.5, "CCSD(T)": 8.68}, {"member": "WCl3Br2 (X = Br)", "ωB97M-V": 8.67, "PBE0-D3(BJ)": 8.36, "r²SCAN-D4": 8.15, "B2GP-PLYP-D3(BJ)": 8.19, "CCSD(T)": 8.44}], "agreement": {"margin": 0.05, "all methods": {"on_each_member's_sign": {"agree": 3, "disagree": 0}, "on_each_pair's_order": {"agree": 3, "disagree": 0}}, "PBE0-D3(BJ) against ωB97M-V": {"on_each_member's_sign": {"agree": 3, "disagree": 0}, "on_each_pair's_order": {"agree": 3, "disagree": 0}, "mean_difference": -0.213, "mean_absolute_difference_as_percent_of_the_mean_size": 2.5, "mean_absolute_difference_in_changes_between_members_as_percent_of_their_mean_size": 37.5}, "r²SCAN-D4 against ωB97M-V": {"on_each_member's_sign": {"agree": 3, "disagree": 0}, "on_each_pair's_order": {"agree": 3, "disagree": 0}, "mean_difference": -0.41, "mean_absolute_difference_as_percent_of_the_mean_size": 4.8, "mean_absolute_difference_in_changes_between_members_as_percent_of_their_mean_size": 54.2}, "B2GP-PLYP-D3(BJ) against ωB97M-V": {"on_each_member's_sign": {"agree": 3, "disagree": 0}, "on_each_pair's_order": {"agree": 3, "disagree": 0}, "mean_difference": -0.337, "mean_absolute_difference_as_percent_of_the_mean_size": 3.9, "mean_absolute_difference_in_changes_between_members_as_percent_of_their_mean_size": 54.2}, "CCSD(T) against ωB97M-V": {"on_each_member's_sign": {"agree": 3, "disagree": 0}, "on_each_pair's_order": {"agree": 3, "disagree": 0}, "mean_difference": -0.153, "mean_absolute_difference_as_percent_of_the_mean_size": 1.8, "mean_absolute_difference_in_changes_between_members_as_percent_of_their_mean_size": 27.1}}}, {"quantity": "the adiabatic electron affinity, in eV", "methods_and_checks": ["Single points in PySCF, in a triple-zeta basis with diffuse functions (quadruple zeta for CCSD(T)), on ωB97X-D3(BJ) structures, with a shared spin–orbit shift and, unless the value is vertical, zero-point energy. A member may never have been made. Each ion has the lowest form that any start reached. Other isomers weren't searched for, and may lie lower. The check that follows covers only the members that are marked as within it. On 36 measured adiabatic electron affinities of transition metals' compounds (mostly oxides and carbonyls, with only two halides), ωB97M-V is off by a mean of 0.20 eV (9.8%), which passes the limit of 12% that was set beforehand, as do its trends."], "members": [{"member": "WH2Cl3 (X = H)", "note": "WH2Cl3 keeps 1 imaginary mode, of up to 92i cm⁻¹, which pushing the atoms that way didn't remove.", "ωB97M-V": 2.38, "PBE0-D3(BJ)": 2.2, "r²SCAN-D4": 2.15, "B2GP-PLYP-D3(BJ)": 2.19, "CCSD(T)": 2.29}, {"member": "WF2Cl3 (X = F)", "ωB97M-V": 3.2, "PBE0-D3(BJ)": 2.96, "r²SCAN-D4": 2.75, "B2GP-PLYP-D3(BJ)": 2.98, "CCSD(T)": 3.13}, {"member": "WCl3Br2 (X = Br)", "ωB97M-V": 3.7, "PBE0-D3(BJ)": 3.41, "r²SCAN-D4": 3.24, "B2GP-PLYP-D3(BJ)": 3.33, "CCSD(T)": 3.56}], "agreement": {"margin": 0.05, "all methods": {"on_each_member's_sign": {"agree": 3, "disagree": 0}, "on_each_pair's_order": {"agree": 3, "disagree": 0}}, "PBE0-D3(BJ) against ωB97M-V": {"on_each_member's_sign": {"agree": 3, "disagree": 0}, "on_each_pair's_order": {"agree": 3, "disagree": 0}, "mean_difference": -0.237, "mean_absolute_difference_as_percent_of_the_mean_size": 7.7, "mean_absolute_difference_in_changes_between_members_as_percent_of_their_mean_size": 8.3}, "r²SCAN-D4 against ωB97M-V": {"on_each_member's_sign": {"agree": 3, "disagree": 0}, "on_each_pair's_order": {"agree": 3, "disagree": 0}, "mean_difference": -0.38, "mean_absolute_difference_as_percent_of_the_mean_size": 12.3, "mean_absolute_difference_in_changes_between_members_as_percent_of_their_mean_size": 17.4}, "B2GP-PLYP-D3(BJ) against ωB97M-V": {"on_each_member's_sign": {"agree": 3, "disagree": 0}, "on_each_pair's_order": {"agree": 3, "disagree": 0}, "mean_difference": -0.26, "mean_absolute_difference_as_percent_of_the_mean_size": 8.4, "mean_absolute_difference_in_changes_between_members_as_percent_of_their_mean_size": 13.6}, "CCSD(T) against ωB97M-V": {"on_each_member's_sign": {"agree": 3, "disagree": 0}, "on_each_pair's_order": {"agree": 3, "disagree": 0}, "mean_difference": -0.1, "mean_absolute_difference_as_percent_of_the_mean_size": 3.2, "mean_absolute_difference_in_changes_between_members_as_percent_of_their_mean_size": 5.3}}}, {"quantity": "the peak of the total cross section for ionisation by electrons, in Å²", "methods_and_checks": ["The binary-encounter-Bethe (BEB) model, on PySCF's Hartree–Fock orbitals with its threshold moved to DFT's ionisation energy, or on G₀W₀'s levels from ωB97X-D3(BJ). Both have core potentials beyond Ne. On 1 measured peak cross section of a transition metal's compound, BEB on Hartree–Fock's levels is off by 0.30 Å² (2.0%), but that is too few to judge."], "members": [{"member": "WH2Cl3 (X = H)", "note": "WH2Cl3 keeps 1 imaginary mode, of up to 92i cm⁻¹, which pushing the atoms that way didn't remove.", "BEB on Hartree–Fock's levels": 14.1, "BEB on G₀W₀'s levels": 16.3}, {"member": "WF2Cl3 (X = F)", "BEB on Hartree–Fock's levels": 13.9, "BEB on G₀W₀'s levels": 16.5}, {"member": "WCl3Br2 (X = Br)", "BEB on Hartree–Fock's levels": 20.2, "BEB on G₀W₀'s levels": 23.8}], "agreement": {"BEB on G₀W₀'s levels against BEB on Hartree–Fock's levels": {"on_each_member's_sign": {"agree": 3, "disagree": 0}, "on_each_pair's_order": {"agree": 2, "disagree": 1}, "mean_difference": 2.8, "mean_absolute_difference_as_percent_of_the_mean_size": 17.4, "mean_absolute_difference_in_changes_between_members_as_percent_of_their_mean_size": 22.2}}}, {"quantity": "the mean static electronic polarisability, in Å³", "methods_and_checks": ["ωB97M-V without its VV10 term, in PySCF, with all electrons in x2c-TZVPPall and diffuse functions. The polarisability is the electronic part alone, from the dipole in small static fields. The check that follows covers only the members that are marked as within it. On 16 measured polarisabilities (of hydrides, halides, three metallocenes and OsO4), ωB97M-V is off by a mean of 0.31 Å³ (3.6%), which passes the limit of 6% that was set beforehand, as do its trends."], "members": [{"member": "WH2Cl3 (X = H)", "note": "WH2Cl3 keeps 1 imaginary mode, of up to 92i cm⁻¹, which pushing the atoms that way didn't remove.", "ωB97M-V": 13.1}, {"member": "WF2Cl3 (X = F)", "ωB97M-V": 13.2}, {"member": "WCl3Br2 (X = Br)", "ωB97M-V": 20.5}]}]}